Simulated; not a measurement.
{"formula": "V2Pd13", "space_group": "P-1", "property": "orbital make-up of the electronic states", "method": {"name": "r²SCAN, with Löwdin's projections of the states", "program": "our DFT code", "known_error": "In our tests on 61 crystals, our DFT code and VASP agreed within 0.05 eV on a centre and 1 point on a share nine times in ten, but another choice of orbitals often changes a share by 10 to 60% of itself, and typically moves a centre by 0.1 eV, or by 0.3 for an early metal's d and 0.7 for a metal's p."}, "notes": ["Our DFT code projects the states on free atoms' orbitals, made orthogonal by Löwdin's method, and our own script averages over energy, so counts and shares are approximate.", "A shell's centre is the mean energy of the middle 80% of its filled states, over all its element's atoms, and its marks are the means around their 10% and 90% points. Its count includes its share of the bonds, so a formally empty shell has one too.", "Energies are from the Fermi level, and states are counted down to −12 eV, or −17 for V 3d. A shell may have gaps between its marks, so its centre is a mean and needn't be a level. Weight in a distant band can pull a mark far out, and the centre too.", "Densities of states are of both spins, and are converged to about 5%, except beside narrow peaks and in dips. Those at the Fermi level are averaged over about 0.1 eV, so beside a steep edge they take in its tail.", "The rest of the states lies in shells that aren't named, such as most elements' outer s, or in no orbital, as between the atoms. Most metals' empty p shells aren't projected on, so their neighbours' counts and shares take in part of that weight.", "The remaining notes are on the crystal's structure and ground state.", "r²SCAN can give a metal moments that are too large, or that the real one lacks, and can choose the wrong order."], "caution": "The crystal's structure or ground state is in some doubt; see the notes after the results.", "structure": {"cell": {"a": 4.762, "b": 6.194, "c": 8.181, "alpha": 72.49, "beta": 73.4, "gamma": 82.56}, "sites": [["V", "2i", 0.1394, 0.7935, 0.4645], ["Pd", "1a", 0, 0, 0], ["Pd", "2i", 0.062, 0.405, 0.7261], ["Pd", "2i", 0.1966, 0.1925, 0.2138], ["Pd", "2i", 0.2659, 0.6005, 0.9336], ["Pd", "2i", 0.3218, 0.003, 0.6598], ["Pd", "2i", 0.4022, 0.3978, 0.4026], ["Pd", "2i", 0.4638, 0.8007, 0.1408]], "relaxed_in": "r²SCAN", "starting_structure": "a calculated one from the Alexandria database"}, "values": {"filled_shells": {"V 3d": {"electrons_per_atom": 3.6, "centre_eV": -2.15, "lower_mark_eV": -4.7, "upper_mark_eV": -0.3}, "Pd 4d": {"electrons_per_atom": 9.3, "centre_eV": -2.82, "lower_mark_eV": -4.8, "upper_mark_eV": -0.7}}, "states_at_the_fermi_level_per_eV_per_atom": 0.88, "mean_states_per_eV_per_atom_in_ranges_from_the_fermi_level": {"−1.5 to 0 eV": 1.44, "−0.3 to 0 eV": 1.16, "0 to 0.3 eV": 0.84, "0 to 1.5 eV": 0.71}, "shares_at_the_fermi_level_percent": {"Pd 4d": 66, "V 3d": 23, "the rest": 10}, "states_at_the_fermi_level_per_eV_per_atom_of_its_element": {"V 3d": 1.52, "Pd 4d": 0.67}}, "ground_state": {"method": "r²SCAN", "program": "our DFT code", "energy_above_hull_meV_per_atom": 20, "magnetic_order": "antiferromagnetic", "kind_of_order_is_decided_in_this_method": false}, "notes_on_the_results": {"notes": ["Within 1.5 eV of the Fermi level the density of states, per eV and atom and averaged over about 0.1 eV, is highest (1.69) at the lower end of that range. Within 1.5 eV of the Fermi level it is lowest (0.57) at +1.15 eV.", "The remaining notes are on the crystal's structure and ground state.", "The magnetic order is undecided, since the lowest states are too close to rank with confidence."]}, "run_times": {"this_property": ["Our DFT code, r²SCAN single point with density of states (30 atoms, 160 k-points, 672-point k-mesh for the density of states, spin-polarised): 10 min on 16 vCPUs (AMD EPYC)."]}}